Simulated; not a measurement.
{"formula": "ZrCo4Rh", "space_group": "F-43m", "property": "magnetic moments under pressure", "method": {"name": "r²SCAN, from cells of slightly less and more volume with the shape and atoms relaxed, at 0 K", "program": "dft", "known_error": "In our tests of r²SCAN on three strongly magnetic metals, the net moment's fall with pressure was within 12% of the measured one in two of them, but three times too small in YFe₂, and in 29 crystals whose d ln m/d ln V was 1 or more, another meta-GGA found no magnetic order in half, and typically differed by a factor of two in the rest."}, "notes": ["The remaining notes are on the crystal's structure and ground state.", "r²SCAN puts the magnetic metals Cr, Fe and Co too low in energy beside many of their compounds, so one that has been made can seem unstable, most of all where that element is among its competing phases.", "r²SCAN can give a metal moments that are too large, or that the real one lacks, and can choose the wrong order."], "caution": "The crystal's structure or ground state is in some doubt; see the notes after the results.", "structure": {"cell": {"a": 6.768}, "sites": [["Zr", "4a", 0, 0, 0], ["Co", "16e", 0.625, 0.625, 0.625], ["Rh", "4c", 0.25, 0.25, 0.25]], "relaxed_in": "r²SCAN", "starting_structure": "a calculated one from the Alexandria database"}, "values": {"log_moment_slope_with_log_volume": 0.62, "hydrostatic_bulk_modulus_GPa": 203}, "ground_state": {"method": "r²SCAN", "program": "dft", "energy_above_hull_meV_per_atom": 46, "magnetic_order": "ferromagnetic"}, "notes_on_the_results": {"notes": ["With 2% less and more volume (steps of 0.02 in ln V), and the shape and atoms relaxed, in the same magnetic order, the pressure changes by +4.26 and −3.87 GPa, which is a bulk modulus of 203 GPa.", "The integral of the spin density's size, which is 1.58 μB per atom, changes by −1.25% when squeezed and by +1.23% when stretched, so d ln m/d ln V is 0.62. The net moment changes by −0.050 and +0.052 μB per formula unit.", "The remaining notes are on the crystal's structure and ground state.", "The ground state leaves out spin–orbit coupling, which is strong on Rh, and can change or remove the moments, and with them the order and any gap."]}, "run_times": {"this_property": ["r²SCAN relaxation in a fixed cell, 3 runs (6 atoms, 11×11×11 k-mesh, spin-polarised, 3 steps): 9 to 14 s each on 16 vCPUs (AMD EPYC), summing to 33 s."]}}